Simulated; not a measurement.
{"formula": "Y2Cu3Ga5", "space_group": "P-4m2", "property": "Bader charges", "method": {"name": "r²SCAN, with Bader's analysis of the density", "program": "our DFT code", "known_error": "In our tests on over 100 crystals, our DFT code's and VASP's mean charges of an element differed by 0.01 e in the median, and by about 0.3 e at most, in perchlorates, where our DFT code's match a calculation with all the electrons."}, "notes": ["Sites are numbered by element in the order of the structure's list, and are given only where an element's atoms differ by 0.05 e or more.", "A Bader charge is not an oxidation state: in a salt it's usually smaller, and in an alloy it also counts how the atoms share the space.", "Our own script averages the atoms' charges, and gives any maximum of the density on a bond between two like atoms of a non-metal or metalloid to those atoms.", "Electrons between the atoms, as in an electride, count as an atom's unless the density has a maximum there."], "values": {"mean_charges_e": {"Y": 1.69, "Cu": -0.42, "Ga": -0.43}, "charges_of_unlike_sites_e": {"Cu1": -0.45, "Cu2": -0.44, "Cu3": -0.36, "Ga1": -0.18, "Ga2": -0.55, "Ga3": -0.42}, "mean_basin_volumes_Å3": {"Y": 16.2, "Cu": 15.8, "Ga": 18.5}}, "structure": {"cell": {"a": 4.099, "c": 10.255}, "sites": [["Y", "2g", 0, 0.5, 0.2414], ["Cu", "1a", 0, 0, 0], ["Cu", "1b", 0.5, 0.5, 0], ["Cu", "1c", 0.5, 0.5, 0.5], ["Ga", "1d", 0, 0, 0.5], ["Ga", "2g", 0, 0.5, 0.6392], ["Ga", "2g", 0, 0.5, 0.8775]], "relaxed_in": "r²SCAN", "starting_structure": "a guess, made by putting other elements into another crystal's structure, and relaxing or resizing it with learned potentials"}, "ground_state": {"method": "r²SCAN", "program": "our DFT code", "energy_above_hull_meV_per_atom": 27, "magnetic_order": "none"}, "notes_on_the_results": {"notes": ["The remaining notes are on the crystal's structure and ground state.", "The crystal lies 27 meV per atom above another structure of this formula, one from Alexandria in space group Ibam."]}, "run_times": {"this_property": ["Our DFT code, r²SCAN single point with Bader charges (10 atoms, 486 k-points): 55 s on 4 vCPUs (Intel Xeon)."]}}